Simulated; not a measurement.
{"formula": "Na2BaSi2O6", "space_group": "P2_1", "property": "large polarons", "method": {"name": "r²SCAN, by Fröhlich's model and Feynman's solution of it, from the band masses, the Born charges and the vibrations at Γ", "program": "dft", "known_error": "In our tests on six simple semiconductors and halides, the electrons' coupling lay within 20% of the value that follows from measurements in five (listed by Devreese, arXiv:cond-mat/0004497) and was half of it in CuCl (whose measured phonon we took from memory), and holes, edges of d or f bands and compounds of Pb, Bi or Po weren't tested."}, "notes": ["Masses are in electron masses, at the polar phonons' energy from each band edge, and α is the Fröhlich coupling. The model leaves out short-range forces, which can trap a carrier whatever its α.", "Here k is in the reciprocal vectors of the cell that is given.", "The remaining notes are on the crystal's structure and ground state.", "The gap in r²SCAN is typically 20 to 30% too narrow, by our tests."], "caution": "Some of these results are doubtful; see the notes after them.", "values": {"electron_frohlich_coupling": 3.21, "electron_polaron_binding_meV": 158, "electron_polaron_mass_m_e": 0.91, "hole_frohlich_coupling": null, "hole_polaron_binding_meV": null, "hole_polaron_mass_m_e": null, "mean_longitudinal_polar_phonon_meV": 47}, "structure": {"cell": {"a": 5.708, "b": 4.77, "c": 11.366, "beta": 91.47}, "sites": [["Na", "2a", 0.1818, -0.0022, 0.4851], ["Na", "2a", 0.3006, 0.5, 0.3211], ["Ba", "2a", 0.2518, 1.0121, 0.0971], ["Si", "2a", 0.2206, 0.9488, 0.8042], ["Si", "2a", 0.3218, 0.4567, 0.652], ["O", "2a", 0.0128, 0.5282, 0.1276], ["O", "2a", 0.1739, 0.6247, 0.7549], ["O", "2a", 0.2248, 0.5182, 0.5214], ["O", "2a", 0.2532, 0.1224, 0.679], ["O", "2a", 0.4024, 0.002, 0.3221], ["O", "2a", 0.4572, 0.9756, 0.8826]], "relaxed_in": "r²SCAN", "starting_structure": "a measured one from the Crystallography Open Database"}, "ground_state": {"method": "r²SCAN", "program": "dft", "energy_above_hull_meV_per_atom": 8, "magnetic_order": "none"}, "notes_on_the_results": {"notes": ["ε∞ is 2.61 and ε₀ is 8.15, and 1/ε∞ − 1/ε₀, as a mean over directions, is 0.260. The longitudinal polar modes that screen most lie between 20 and 132 meV. One mean stands for them only roughly.", "Electrons, at Γ: the conductivity mass is 0.46, and α uses ⟨√m⟩² = 0.46. Summed over the polar modes, α is 3.21, and with a mean phonon of 47 meV the length √(ħ/2mω) is 13.2 Å. The polaron is bound by 158 meV, and its mass is 0.91.", "Holes, at the zone-boundary point k = (0, 0, 0.5): the conductivity mass is 2.2, and α uses ⟨√m⟩² = 4.6. Summed over the polar modes, α is 10.06, and with a mean phonon of 48 meV the length √(ħ/2mω) is 4.2 Å. The polaron is bound by 648 meV, and its mass is 750. With the band's anisotropy, the coupling is taken to add to the polaron's mass as α = 12.45 would in a round band. By direction and band, the masses run from about 1.1 to 29 or more, so one mass stands for them only roughly. The polaron's binding and mass are unsure, since so strongly coupled a carrier may well trap itself and hop, which a large polaron's model doesn't describe. None of these numbers for the holes counts as a value, since in r²SCAN another valley at the zone-boundary point k = (0.5, 0, −0.5), or a flat stretch of the band, lies within 0.05 eV of their edge, and the model leaves that out."]}, "run_times": {"this_property": ["r²SCAN DFPT Γ-point phonons, permittivity and Born charges with their ground state (22 atoms, 32 k-points, further k-points of its own for the field's response): 56 s on 16 vCPUs (Intel Xeon).", "r²SCAN single point with band energies, 2 runs (22 atoms, 32 k-points, bands at 105 k-points): 22 to 25 s each on 16 vCPUs (AMD EPYC).", "r²SCAN single point with band energies, 2 runs (22 atoms, 32 k-points, bands at 15 k-points): 21 to 22 s each on 4 vCPUs (AMD EPYC).", "Together these used 30 vCPU-minutes."]}}